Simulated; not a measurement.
{"formula": "BaSbS2F", "space_group": "P-1", "property": "refractive index and optical absorption", "method": {"name": "r²SCAN+rVV10 by independent particles, moved to HSE06's gap, without excitons, local fields, phonons or spin–orbit coupling", "program": "dft", "known_error": "In our tests on 54 crystals with direct gaps over 1.2 eV, it missed the refractive index measured below the gap by 3% on average, while Abbe numbers were about a quarter too high, and absorption near the edge was often only half the measured."}, "notes": ["Local fields would lower the index and the absorption most for light polarised perpendicular to its layers. In our tests on four layered semiconductors, that index less the one within the layers was 0.2 to 0.6 too high, so a large birefringence may be half the real one, and a small one many times too small or of the wrong sign. If p, d or f levels of Sb form a band edge, spin–orbit coupling mixes them, which can brighten a weak or forbidden transition, though not one that parity forbids, and can shrink the spread between polarisations.", "The onsets share the error of HSE06's gap. In our tests on 150 semiconductors to which it gave 1 to 4 eV, HSE06 missed the measured gap by 0.3 eV on average, and was up to about 1 eV too narrow in ionic ones.", "Coordinates of k are in the reciprocal axes of the conventional cell.", "The remaining notes are on the crystal's structure and ground state.", "The gap in r²SCAN+rVV10 is typically 20 to 30% too narrow, by our tests."], "values": {"refractive_index_at_long_wavelengths": 2.34, "electronic_permittivity": 5.46, "refractive_index_at_589_nm": 2.53, "refractive_index_at_589_nm_by_polarisation": {"at 20° from c": 2.38, "at 3° from b": 2.47, "at 16° from a": 2.72}, "birefringence_at_long_wavelengths": 0.23, "birefringence_at_589_nm": 0.339, "abbe_number": null, "onset_of_direct_absorption_at_1_per_μm_eV": 2.67, "onset_above_band_gap_eV": 0.19, "onset_of_direct_absorption_at_10_per_μm_eV": 2.9, "direct_absorption_at_589_nm_per_μm": 0, "efficiency_of_an_ideal_solar_cell_0.5_μm_thick_by_direct_absorption_percent": 8.9}, "structure": {"cell": {"a": 6.045, "b": 6.194, "c": 13.457, "alpha": 85.16, "beta": 85.74, "gamma": 89.75}, "sites": [["Ba", "2i", 0.2292, 0.4756, 0.114], ["Ba", "2i", 0.2707, 0.0167, 0.8872], ["Sb", "2i", 0.2359, 0.9694, 0.373], ["Sb", "2i", 0.2686, 0.6163, 0.6259], ["S", "2i", 0.1485, 0.361, 0.3804], ["S", "2i", 0.2156, 0.9569, 0.1981], ["S", "2i", 0.2841, 0.5282, 0.8001], ["S", "2i", 0.3454, 1.012, 0.628], ["F", "2i", -0.0001, 0.7504, 0.0013], ["F", "2i", 0.4999, 0.2532, 0.9983]], "relaxed_in": "r²SCAN+rVV10", "starting_structure": "a guess, made by putting other elements into another crystal's structure, and relaxing or resizing it with learned potentials"}, "ground_state": {"method": "r²SCAN+rVV10", "program": "dft", "energy_above_hull_meV_per_atom": 0, "magnetic_order": "none"}, "notes_on_the_results": {"notes": ["Every transition is moved up by 0.51 eV, which makes the least direct gap 2.58 eV, as in HSE06. The band gap in HSE06 is 2.48 eV, and without phonons nothing is absorbed between the two.", "The transition across r²SCAN+rVV10's least direct gap, at the zone-boundary point k = (0, 0.5, 0), is forbidden or nearly so: its Kane energy 2|p|²/m is under 0.01 eV. The first transition at that point whose mean Kane energy is 1 eV or more lies 1.87 eV higher.", "Some polarisation reaches 1 per μm at 2.65 eV, and at 2.78 eV all of them do, a spread of 0.13 eV. The first polarisation lies at 42° from b and the last at 19° from c, 85° apart.", "Up to 10 eV, the mean ε₂, smoothed by 0.1 eV, has peaks of 6.4 at 5.0 eV and 7.0 at 7.4 eV.", "The mean index rises by 0.2438 from 656 to 486 nm, for an Abbe number of 6.3, which doesn't count, since the crystal absorbs at or near those wavelengths.", "Sunlight (AM1.5G) offers 6.5 mA/cm² above the band gap of 2.48 eV, of which a film 500 nm thick on a mirror, with no reflection at its front, absorbs 4.4 by direct transitions. With only the radiative loss of a perfect absorber with that gap, a film's efficiency would be 8.9%."]}, "run_times": {"this_property": ["HSE06 single point with band energies (20 atoms, 24 k-points, bands at 8 k-points): 43 s on 32 vCPUs (AMD EPYC).", "r²SCAN+rVV10 single point with independent-particle optics, 2 runs (20 atoms, 40 k-points): 24 s (1 k-point for the optics, 55 empty bands) and 6.7 min (111 empty bands, k·p interpolation between the k-points) on 16 vCPUs (AMD EPYC).", "Together these used 2.3 vCPU-hours."]}}